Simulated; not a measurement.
{"formula": "Ti4Fe", "space_group": "I4/m", "property": "relaxed structure and formation energy", "method": {"name": "r²SCAN", "program": "dft", "known_error": "On magnetic metals in our tests, it missed measured formation enthalpies by 0.08 eV per atom and volumes by 2% on average. Its competing phases and elements may have used any of our builds. Put on one zero, their energies agreed within 0.13 meV per atom in nine of ten, but about one magnetic run in fifty ended in another state."}, "notes": ["A learned potential took the relaxation's first steps, and DFT finished it. No distortion of lower symmetry was looked for, except any that an order of spins or orbitals brings, so the crystal may be unstable against one.", "The hull is built from a list of measured and predicted phases of these elements, in the same method. Most of those were relaxed by a learned potential and then loosely by DFT, which in a few left the potential's cell as it was.", "In our tests the cohesive energies of 22 transition metals missed by 0.4 eV per atom on average, and a compound carries its elements' errors in proportion.", "The states at the Fermi level are averaged over about 0.1 eV.", "The formation energy is relative to ω-Ti (lower in r²SCAN than its usual form) and ferromagnetic bcc Fe.", "r²SCAN puts the magnetic metals Cr, Fe and Co too low in energy beside many of their compounds, so one that has been made can seem unstable, most of all where that element is among its competing phases. In our tests, the formation energies of CoSb, Co₂P, Zr₂Co, HfCo₂, FeGe, FeSi and Cr₃Si lay about 0.1 to 0.2 eV per atom above measured ones, but those of Pt's alloys with Cr or Fe (CrPt₃, FePt, FePt₃ and Fe₃Pt) lay about as far below.", "r²SCAN can give a metal moments that are too large, or that the real one lacks, and can choose the wrong order."], "values": {"formation_energy_eV_per_atom": -0.05, "energy_above_hull_meV_per_atom": 42, "cohesive_energy_eV_per_atom": 4.73, "band_gap_eV": 0.0, "states_at_fermi_level_per_eV_per_atom": 1.12, "unenhanced_sommerfeld_coefficient_mJ_per_K2_per_mol_of_atoms": 2.65, "density_g_per_cm3": 5.29, "volume_Å3_per_atom": 15.54, "magnetic_order": "ferrimagnetic", "kind_of_order_is_decided_in_this_method": true, "net_moment_μB_per_formula_unit": 0.71, "dimensions_of_bonding": 3, "is_polar": false, "nearest_neighbours_Å": {"Ti–Fe": 2.56}, "neighbours": {"Ti": "2 Fe at 2.56 Å and 11 Ti (10 at 2.81 to 3.05 and 1 at 3.44 Å) [1 more Fe at 3.36 Å]", "Fe": "8 Ti at 2.56 Å [cube]"}, "shortest_distances_of_other_pairs_Å": {"Fe–Fe": 3.05}, "lowest_mixture_of_other_formulas": [{"formula": "Ti", "share_of_atoms": 0.6}, {"formula": "TiFe", "space_group": "Pm-3m", "share_of_atoms": 0.4, "formation_energy_eV_per_atom": -0.228, "structure_is_from": "the Materials Project"}], "energy_above_that_mixture_meV_per_atom": 42}, "structure": {"cell": {"a": 7.139, "c": 3.049}, "sites": [["Ti", "8h", 0.2251, 0.4134, 0], ["Fe", "2a", 0, 0, 0]], "relaxed_in": "r²SCAN", "before_relaxation": {"source": "a calculated one from the Alexandria database", "space_group": "I4/m", "cell": {"a": 7.154, "c": 3.012}, "sites": [["Ti", "8h", 0.2234, 0.4133, 0], ["Fe", "2a", 0, 0, 0]]}}, "notes_on_the_results": {"notes": ["Learned potentials relaxed some other structures of this formula and put them higher, and DFT didn't calculate them. The nearest is in space group Fmmm, and is estimated to lie about 130 meV per atom higher.", "The relaxed crystal is itself among the listed phases, one from Alexandria."]}, "run_times": {"relaxation_and_ground_state": ["The learned potential PET-OMat, first guess at the structure, which DFT may not use (5 atoms): 10 s on 4 vCPUs (AMD EPYC).", "r²SCAN single point, 7 runs (spin-polarised): from 7 s (5 atoms, 160 k-points) to 24 s (10 atoms, 648 k-points) on 4 vCPUs, summing to 1.8 min.", "r²SCAN single point (20 atoms, 192 k-points, spin-polarised, light settings): 36 s on 16 vCPUs (AMD EPYC).", "r²SCAN relaxation, 3 runs: from 8 s (5 atoms, 648 k-points, 6 steps) to 33 s (10 atoms, 252 k-points, spin-polarised, 5 steps) on 4 vCPUs (Intel Xeon), summing to 68 s.", "r²SCAN relaxation, 4 runs (spin-polarised): from 15 s (10 atoms, 648 k-points, 4 steps) to 91 s (20 atoms, 147 k-points, 6 steps) on 16 vCPUs, summing to 4.2 min.", "r²SCAN relaxation (20 atoms, 140 k-points, spin-polarised, 7 steps): 7 s on one H100 GPU.", "r²SCAN single point, 4 runs: from 6 s (5 atoms, 375 k-points, light settings) to 33 s (5 atoms, 1,296 k-points, spin-polarised) on 4 vCPUs (AMD EPYC), summing to 62 s.", "r²SCAN single point, 2 runs (10 atoms, 192 k-points, spin-polarised, light settings): 14 to 21 s each on 16 vCPUs.", "r²SCAN single point, 2 runs (spin-polarised, light settings): 89 s (20 atoms, 192 k-points) and 1.7 min (10 atoms, 324 k-points) on 16 vCPUs (AMD EPYC).", "r²SCAN single point, 2 runs (5 atoms, spin-polarised, light settings): 21 s (375 k-points) and 26 s (384 k-points) on 4 vCPUs (AMD EPYC).", "r²SCAN relaxation (5 atoms, 648 k-points, spin-polarised, 7 steps): 18 s on 16 vCPUs (Intel Xeon).", "r²SCAN single point with band energies (5 atoms, 1,296 k-points, bands at 409 k-points, spin-polarised): 27 s on 4 vCPUs (AMD EPYC 9R45).", "Together these used 2.7 vCPU-hours and 7 s of an H100."]}}